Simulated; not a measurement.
{"formula": "Y2W2O9", "space_group": "P-1", "property": "refractive index and optical absorption", "method": {"name": "r²SCAN by independent particles, moved to HSE06's gap, without excitons, local fields, phonons or spin–orbit coupling", "program": "dft", "known_error": "In our tests on 54 crystals with direct gaps over 1.2 eV, it missed the refractive index measured below the gap by 3% on average, while Abbe numbers were about a quarter too high, and absorption near the edge was often only half the measured."}, "notes": ["If p, d or f levels of W form a band edge, spin–orbit coupling mixes them, which can brighten a weak or forbidden transition, though not one that parity forbids, and can shrink the spread between polarisations.", "The onsets share the error of HSE06's gap. In our tests on 35 oxides of early transition metals to which it gave over 4 eV, HSE06's gap was always wider than the measured one, mostly an edge of absorption, by 1.0 eV on average.", "Coordinates of k are in the reciprocal axes of the conventional cell.", "The remaining notes are on the crystal's structure and ground state.", "In a wide-gap oxide of Ti, V, Nb, Ta, Mo or W, the gap in r²SCAN is typically 0 to 15% below the measured edge of absorption, by our tests."], "caution": "The crystal's structure or ground state is in some doubt; see the notes after the results.", "structure": {"cell": {"a": 6.655, "b": 7.011, "c": 7.319, "alpha": 71.07, "beta": 84.46, "gamma": 82.77}, "sites": [["Y", "2i", 0.115, 0.2855, 0.3795], ["Y", "2i", 0.3508, 0.7381, 0.8445], ["W", "2i", 0.227, 0.2655, 0.9451], ["W", "2i", 0.3416, 0.7933, 0.3661], ["O", "2i", 0.0047, 0.7573, 0.9058], ["O", "2i", 0.1342, 0.6451, 0.3753], ["O", "2i", 0.1736, 0.4913, 0.7473], ["O", "2i", 0.1847, 0.9096, 0.5441], ["O", "2i", 0.2349, 0.0583, 0.8519], ["O", "2i", 0.3172, 0.4303, 0.0895], ["O", "2i", 0.3516, 0.0687, 0.2201], ["O", "2i", 0.4585, 0.303, 0.4685], ["O", "2i", 0.4645, 0.741, 0.1412]], "relaxed_in": "r²SCAN", "starting_structure": "a calculated one from the Materials Project"}, "values": {"refractive_index_at_long_wavelengths": 2.14, "electronic_permittivity": 4.59, "refractive_index_at_589_nm": 2.2, "refractive_index_at_589_nm_by_polarisation": {"at 38° from a": 2.09, "at 37° from b": 2.2, "at 36° from c": 2.29}, "birefringence_at_long_wavelengths": 0.171, "birefringence_at_589_nm": 0.197, "abbe_number": 29, "onset_of_direct_absorption_at_1_per_μm_eV": 4.69, "onset_above_band_gap_eV": 0.21, "onset_of_direct_absorption_at_10_per_μm_eV": 5.14, "direct_absorption_at_589_nm_per_μm": 0, "efficiency_of_an_ideal_solar_cell_0.5_μm_thick_by_direct_absorption_percent": 0.0}, "ground_state": {"method": "r²SCAN", "program": "dft", "energy_above_hull_meV_per_atom": 42, "magnetic_order": "none"}, "notes_on_the_results": {"notes": ["Every transition is moved up by 1.03 eV, which makes the least direct gap 4.48 eV, as in HSE06. That is also its band gap.", "The transition across r²SCAN's least direct gap, at the zone-boundary point k = (0, 0, 0.5), is forbidden or nearly so: its Kane energy 2|p|²/m is under 0.01 eV. The first transition at that point whose mean Kane energy is 1 eV or more lies 1.60 eV higher.", "Some polarisation reaches 1 per μm at 4.67 eV, and at 4.89 eV all of them do, a spread of 0.22 eV. The first polarisation lies at 44° from b and the last at 39° from a, 86° apart.", "Up to 11 eV, the mean ε₂, smoothed by 0.1 eV, has peaks of 6.0 at 6.4 eV and 5.5 at 10.5 eV.", "The remaining notes are on the crystal's structure and ground state.", "Learned potentials relaxed some other structures of this formula and put them higher, and DFT didn't calculate them, so one may still be lower."]}, "run_times": {"this_property": ["HSE06 single point with band energies (26 atoms, 3×3×3 k-mesh, bands at 7 k-points): 39 s on 16 vCPUs (AMD EPYC).", "r²SCAN single point with independent-particle optics (26 atoms, 64 k-points, 216 bands, k·p interpolation between the k-points): 55 s on 16 vCPUs (AMD EPYC).", "r²SCAN single point with independent-particle optics (26 atoms, 64 k-points, 1 k-point for the optics, 80 empty bands): 21 s on 16 vCPUs (AMD EPYC).", "Together these used 31 vCPU-minutes."]}}